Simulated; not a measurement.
{"formula": "C5H2Br2S3", "space_group": "P2_1/c", "property": "spin–orbit splittings at the band edges", "method": {"name": "r²SCAN with spin–orbit coupling", "program": "dft", "known_error": "In our tests on 11 semiconductors with no atom heavier than tellurium, r²SCAN's split-off energies were typically 5% under the measured ones (in Carrier and Wei, arXiv:cond-mat/0403409), while its gaps are usually too narrow, and its spin splittings have had only one test against measurement (Sakano et al., arXiv:1205.3005)."}, "notes": ["The bands, and so the gap, were made self-consistent with spin–orbit coupling, with no atom moved.", "The crystal has an inversion, which with time reversal keeps every level twofold, so no band's spins are split.", "Coordinates of k are in the reciprocal axes of the conventional cell.", "The remaining notes are on the crystal's structure and ground state.", "In a crystal of molecules, the gap in r²SCAN+rVV10 was typically 35 to 45% narrower than by G₀W₀ in our tests."], "structure": {"cell": {"a": 7.403, "b": 10.992, "c": 11.136, "beta": 113.77}, "sites": [["C", "4e", 0.0056, 0.2015, 0.4576], ["C", "4e", 0.0885, 0.5429, 0.1922], ["C", "4e", 0.1118, 0.0296, 0.3596], ["C", "4e", 0.1502, 0.6427, 0.1355], ["C", "4e", 0.4531, 0.5817, 0.3431], ["H", "4e", 0.3984, 0.0438, 0.1219], ["H", "4e", 0.44, 0.6428, 0.4166], ["S", "4e", 0.2289, 0.1373, 0.4784], ["S", "4e", 0.2756, 0.042, 0.8098], ["S", "4e", 0.4039, 0.6668, 0.1924], ["Br", "4e", 0.0044, 0.6668, 0.4398], ["Br", "4e", 0.2536, 0.5871, 0.8118]], "relaxed_in": "r²SCAN+rVV10", "starting_structure": "a measured one from the Crystallography Open Database"}, "values": {"r²SCAN_gap_without_the_coupling_eV": 2.87, "r²SCAN_gap_with_the_coupling_eV": 2.87, "valence_top_at": "near k = (0.1, 0.02, 0.42)", "conduction_bottom_at": "Γ", "valence_spin_splitting_meV": 0, "valence_spin_splitting_coefficient_α_eV_Å": 0, "conduction_spin_splitting_meV": 0, "conduction_spin_splitting_coefficient_α_eV_Å": 0}, "ground_state": {"method": "r²SCAN+rVV10", "program": "dft", "energy_above_hull_meV_per_atom": 279, "magnetic_order": "none"}, "notes_on_the_results": {"notes": ["Without the coupling, neither edge is a threefold level that lies clear of the other bands, so no split-off energy is given."]}, "run_times": {"this_property": ["r²SCAN single point, 2 runs (48 atoms): 7 s (12 k-points) and 17 s (48 k-points) on 16 vCPUs (AMD EPYC).", "r²SCAN single point with band energies, 2 runs (48 atoms, 12 k-points): 16 s (bands at 26 k-points) and 23 s (bands at 63 k-points) on 16 vCPUs.", "r²SCAN+SOC single point with band energies (48 atoms, 12 k-points, with a search for the band edges over many further k-points): 36 s on 16 vCPUs (AMD EPYC).", "Together these used 26 vCPU-minutes."]}}